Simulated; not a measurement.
{"formula": "Sr2AlGe", "space_group": "P2_1/m", "property": "orbital make-up of the electronic states", "method": {"name": "r²SCAN, with Löwdin's projections of the states", "program": "our DFT code", "known_error": "In our tests on 61 crystals, our DFT code and VASP agreed within 0.05 eV on a centre and 1 point on a share nine times in ten, but another choice of orbitals often changes a share by 10 to 60% of itself, and typically moves a centre by 0.1 eV, or by 0.3 for an early metal's d and 0.7 for a metal's p."}, "notes": ["Our DFT code projects the states on free atoms' orbitals, made orthogonal by Löwdin's method, and our own script averages over energy, so counts and shares are approximate.", "A shell's centre is the mean energy of the middle 80% of its filled states, over all its element's atoms, and its marks are the means around their 10% and 90% points. Its count includes its share of the bonds, so a formally empty shell has one too.", "Energies are from the Fermi level, and states are counted down to −17 eV. A shell may have gaps between its marks, so its centre is a mean and needn't be a level. Weight in a distant band can pull a mark far out, and the centre too.", "Densities of states are of both spins, and are converged to about 5%, except beside narrow peaks and in dips. Those at the Fermi level are averaged over about 0.1 eV, so beside a steep edge they take in its tail.", "The rest of the states lies in shells that aren't named, such as most elements' outer s, or in no orbital, as between the atoms. Most metals' empty p shells aren't projected on, so their neighbours' counts and shares take in part of that weight.", "The empty d shell of Sr is projected on for the shares, and not for the counts.", "The d shell of Sr is wide enough to take in part of the neighbours' states, so its weight at the Fermi level can be too high."], "values": {"filled_shells": {"Al 3p": {"electrons_per_atom": 2.8, "centre_eV": -1.41, "lower_mark_eV": -5.8, "upper_mark_eV": -0.1}, "Ge 4s": {"electrons_per_atom": 1.5, "centre_eV": -8.09, "lower_mark_eV": -8.8, "upper_mark_eV": -4.3}, "Ge 4p": {"electrons_per_atom": 3.7, "centre_eV": -1.83, "lower_mark_eV": -4.3, "upper_mark_eV": -0.6}}, "states_at_the_fermi_level_per_eV_per_atom": 0.53, "mean_states_per_eV_per_atom_in_ranges_from_the_fermi_level": {"−1.5 to 0 eV": 0.68, "−0.3 to 0 eV": 0.85, "0 to 0.3 eV": 0.33, "0 to 1.5 eV": 0.49}, "shares_at_the_fermi_level_percent": {"Sr 4d": 45, "Al 3p": 36, "Ge 4p": 14, "the rest": 5}, "states_at_the_fermi_level_per_eV_per_atom_of_its_element": {"Sr 4d": 0.48, "Al 3p": 0.76, "Ge 4s": 0.006, "Ge 4p": 0.29}}, "structure": {"cell": {"a": 6.437, "b": 4.29, "c": 9.382, "beta": 107.22}, "sites": [["Sr", "2e", 0.2042, 0.25, 0.4252], ["Sr", "2e", 0.7168, 0.25, 0.9333], ["Al", "2e", 0.6552, 0.25, 0.2792], ["Ge", "2e", 0.1539, 0.25, 0.7833]], "relaxed_in": "r²SCAN", "starting_structure": "a calculated one from the Alexandria database"}, "ground_state": {"method": "r²SCAN", "program": "our DFT code", "energy_above_hull_meV_per_atom": 46, "magnetic_order": "none"}, "notes_on_the_results": {"notes": ["Within 1.5 eV of the Fermi level the density of states, per eV and atom and averaged over about 0.1 eV, is highest (0.94) at −0.15 eV. It stays above half of that from −0.33 to +0.03 eV. Within 1.5 eV of the Fermi level it is lowest (0.24) at +0.30 eV."]}, "run_times": {"this_property": ["Our DFT code, r²SCAN single point with density of states, 2 runs (8 atoms, 192 k-points, 1,320-point k-mesh for the density of states): 28 to 33 s each on 16 vCPUs (AMD EPYC).", "Of these, the runs added for the analysis of the shells (methods run: r²SCAN) used 8.8 vCPU-minutes.", "Of these, the runs added for the analysis of the Fermi level (methods run: r²SCAN) used 7.5 vCPU-minutes.", "A calculation may also rest on runs that weren't added for it."]}}